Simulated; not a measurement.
{"formula": "GaAsO4", "space_group": "Cmcm", "property": "relaxed structure and formation energy", "method": {"name": "r²SCAN", "program": "dft", "known_error": "On oxides and halides in our tests, it missed measured formation enthalpies by 0.07 eV per atom and volumes by 1% on average. Its competing phases and elements may have used any of our builds. Put on one zero, their energies agreed within 0.13 meV per atom in nine of ten, but about one magnetic run in fifty ended in another state."}, "notes": ["A learned potential took the relaxation's first steps, and DFT finished it. No distortion of lower symmetry was looked for, except any that an order of spins or orbitals brings, so the crystal may be unstable against one.", "The hull is built from a list of measured and predicted phases of these elements, in the same method. Most of those were relaxed by a learned potential and then loosely by DFT, which in a few left the potential's cell as it was.", "A label such as O1 counts that element's sites, in the structure's order.", "The formation energy is relative to α-Ga, black As (not its usual form) and O₂ molecules.", "The gap in r²SCAN is typically 20 to 30% too narrow, by our tests."], "values": {"formation_energy_eV_per_atom": -1.631, "energy_above_hull_meV_per_atom": 19, "cohesive_energy_eV_per_atom": 4.48, "band_gap_eV": 2.76, "gap_is_direct": false, "least_direct_gap_eV": 2.91, "density_g_per_cm3": 5.18, "volume_Å3_per_atom": 11.15, "magnetic_order": "none", "dimensions_of_bonding": 3, "is_polar": false, "nearest_neighbours_Å": {"As–O": 1.66, "Ga–O": 1.88}, "neighbours": {"Ga": "6 O (2 at 1.88 and 4 at 2.05 Å) [GaO₆ octahedron, angles 80 to 100°]", "As": "4 O (2 at 1.66 and 2 at 1.72 Å) [AsO₄ tetrahedron, angles 106 to 116°]", "O1": "1 As at 1.66 Å and 1 Ga at 1.88 Å (As–O–Ga 127°)", "O2": "1 As at 1.72 Å and 2 Ga at 2.05 Å"}, "shortest_distances_of_other_pairs_Å": {"Ga–Ga": 3.12}, "lowest_mixture_of_other_formulas": [{"formula": "Ga3O3(AsO4)", "space_group": "R3m", "share_of_atoms": 0.611, "formation_energy_eV_per_atom": -1.832, "structure_is_by_analogy": true}, {"formula": "As2O5", "space_group": "P2_12_12_1", "share_of_atoms": 0.389, "formation_energy_eV_per_atom": -1.209, "structure_is_from": "the Materials Project"}], "energy_above_that_mixture_meV_per_atom": -41}, "measured": ["Measured on GaAsO4 (hexagonal, P3121): density 4.2 g/cm³.", "Measured on GaAsO4 (hexagonal, P3121): density 4.2 g/cm³ (calculated from X-ray cell).", "Measured on GaAsO4 (P3121): formation enthalpy -240.6 kcal/mol (298 K).", "Measured on GaAsO4 (P3121): formation enthalpy -1.739 eV/atom (298 K).", "Measured on GaAsO4 (P3121): volume 13.63 Å³/atom (293 K, diffraction).", "Measured on GaAsO4 (P3121): volume 13.61 Å³/atom (173 K, diffraction)."], "structure": {"cell": {"a": 5.404, "b": 7.933, "c": 6.24}, "sites": [["Ga", "4a", 0, 0, 0], ["As", "4c", 0, 0.3479, 0.25], ["O", "8f", 0, 0.2368, 0.0241], ["O", "8g", 0.2447, 0.9781, 0.25]], "relaxed_in": "r²SCAN", "before_relaxation": {"source": "a calculated one from the Alexandria database", "space_group": "Cmcm", "cell": {"a": 5.48, "b": 8.074, "c": 6.385}, "sites": [["Ga", "4a", 0, 0, 0], ["As", "4c", 0, 0.3457, 0.25], ["O", "8f", 0, 0.2353, 0.0239], ["O", "8g", 0.2444, 0.9773, 0.25]]}}, "notes_on_the_results": {"notes": ["Through its 6 O, Ga shares edges with 2 Ga, and corners with 6 As. Through its 4 O, As shares corners with 6 Ga.", "The crystal lies 19 meV per atom above another structure of this formula, a measured one (COD 1518033) in space group P3_121. That structure has a formation energy of −1.650 eV per atom and 13.8 Å³ per atom, and is listed with 18 atoms in its primitive cell. On its own mesh of k-points, that structure's gap is 4.1 eV in r²SCAN.", "No moments survive from a start with parallel spins.", "The band gap is indirect, from the zone-boundary point k = (0, 1, 0) to Γ. The least direct gap lies at Γ. Here k is in the reciprocal axes of the conventional cell."]}, "run_times": {"relaxation_and_ground_state": ["The learned potential PET-MAD, first guess at the structure, which DFT may not use (12 atoms): 8 s on 4 vCPUs (AMD EPYC).", "r²SCAN single point, 2 runs (12 atoms): 10 s (72 k-points, spin-polarised) and 21 s (320 k-points) on 4 vCPUs (Intel Xeon).", "r²SCAN relaxation (12 atoms, 72 k-points, 5 steps): 14 s on 4 vCPUs (Intel Xeon).", "r²SCAN single point with band energies, 2 runs (12 atoms, 72 k-points): 8 s (bands at 8 k-points) and 15 s (bands at 78 k-points) on 4 vCPUs (Intel Xeon).", "Together these used 5.1 vCPU-minutes."]}}